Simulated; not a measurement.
{"formula": "KLi2BiCl6", "space_group": "R-3", "property": "band gap", "method": {"name": "HSE06, without phonons or spin–orbit coupling, but for the values that name the coupling", "program": "dft", "known_error": "In our tests on 56 compounds of Tl, Pb or Bi, HSE06 without spin–orbit coupling missed the measured gap by 0.5 eV on average, and was usually too wide."}, "notes": ["HSE06's band edges were sought on its k-mesh, at points where the ground state's bands lie at or near their edges, and where its own levels pointed to a narrower gap. So a place that symmetry doesn't fix is usually taken from those bands, and is only rough.", "The change that spin–orbit coupling makes to the gap is from HSE06 made self-consistent with it.", "In our tests on 16 gaps under 4 eV, HSE06 with the coupling was 0.2 eV narrower than measured on average, and it can be 1 eV narrower in an ionic crystal.", "Coordinates of k are in the reciprocal axes of the conventional cell."], "values": {"band_gap_eV": 4.8, "gap_type": "indirect", "valence_top_at": "near k = (0.2, −0.03, 1.33)", "conduction_bottom_at": "zone-boundary point k = (0, 0, 1.5)", "least_direct_gap_eV": 4.84, "least_direct_gap_at": "zone-boundary point k = (0, 0, 1.5)", "band_gap_with_spin_orbit_eV": 3.89, "least_direct_gap_with_spin_orbit_eV": 3.92}, "structure": {"cell": {"a": 6.572, "c": 22.239}, "sites": [["K", "3a", 0, 0, 0], ["Li", "6c", 0, 0, 0.1719], ["Bi", "3b", 0, 0, 0.5], ["Cl", "18f", -0.0007, 0.348, 0.5654]], "relaxed_in": "r²SCAN+rVV10", "starting_structure": "a calculated one from the Alexandria database"}, "ground_state": {"method": "r²SCAN+rVV10", "program": "dft", "energy_above_hull_meV_per_atom": 33, "band_gap_eV": 4.25, "band_gap_with_spin_orbit_eV": 3.35, "magnetic_order": "none"}, "notes_on_the_results": {"notes": ["At their nearest, the two edges' k-points lie 0.21 Å⁻¹ apart."]}, "run_times": {"this_property": ["HSE06 single point with band energies, 2 runs (10 atoms): 17 s (16 k-points, bands at 3 k-points) and 23 s (25 k-points, bands at 5 k-points) on 16 vCPUs (Intel Xeon).", "HSE06+SOC single point with band energies (10 atoms, 16 k-points, bands at 3 k-points): 37 s on 16 vCPUs (AMD EPYC).", "Together these used 21 vCPU-minutes."]}}